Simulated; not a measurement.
{"subject": "Segregation of F as an interstitial to the Σ9 (221)[1-10] symmetric tilt boundary of NiAl (CsCl type)", "series": ["Guests as interstitials at the Σ9 (221)[1-10] symmetric tilt boundary of NiAl (CsCl type), in which the guest changes", "F as an interstitial at the grain boundaries of NiAl (CsCl type), in which the boundary changes"], "method": "Plane-wave PAW r²SCAN, at a cutoff of 570 eV, with no spin–orbit coupling, zero-point energy or entropy. The periodic cell has 168 sites and one guest for every 0.74 nm² of the boundary, 8.6 Å from its images. Its size is fixed, and its second boundary, whose atoms are held, is 13.9 Å away. The learned potential PET-MAD proposed forms at the boundary from 66 starts. r²SCAN relaxed 7 of those forms, mostly the likeliest to be lowest. The perfect crystal, in a cell of 128 sites, was searched likewise. Throughout, the perfect crystal included, the guest is an added atom. It may prefer another sort of site, which isn't compared here. A guest beside a vacancy wasn't tried, and a large one may lie lower there. Relaxations ran to 0.015 eV/Å, looser than the program's default, on 5 k-points with a Gaussian smearing of 0.25 eV. Each energy is a single point on 30 k-points, at a smearing of 0.15 eV, with a search for lower electronic states, extrapolated to no smearing. In those the program solves a few k-points and interpolates to the rest, which isn't its default, and the search's trials take a coarser mesh. The other cells' meshes are about as dense. The other methods are such single points on r²SCAN's lowest structures, scaled to their own volume of NiAl: PBEsol (510 eV, lengths × 0.9993) and RPBE (510 eV, lengths × 1.0186). Neighbours are an element's atoms up to 1.25 times as far as its nearest. A Bader charge is left out where the program warned that the basins are ill-defined. A segregation energy is a form's energy less that of the guest's lowest form in the perfect crystal, so a negative one means that the boundary binds it. Whether the guest would dissolve or precipitate isn't tested.", "known_errors": "In our tests on 6 cases in conducting compounds, twice the area moved the lowest segregation energy by 0.03 eV on average (3% of the mean size, and at most 0.05 eV), and the change in the work of separation by 0.02 eV on average (2% of the mean size, and at most 0.03 eV). Harder searches on other potentials found a form over 0.05 eV lower, in the bulk or at the boundary, in 1 of 20 random cases, and on the faces in 1 of 20. The wider cells were of NiAl, RuAl and TiN, the searches were in those, ZrN and TaN, and neither had a silicide or an antisite. An added guest in a conducting compound has many forms. ", "lab_check": "Too few measurements could be compared to pass or fail our segregation energies in conducting compounds. Against the only one, a loosely measured free energy in NiAl, r²SCAN bound the guest too strongly, by 438% of the measured size.", "clean_boundary": {"method": "r²SCAN", "crystal": "CsCl type", "sigma": 9, "disorientation_deg": 38.94, "energy_J_m2": 1.198, "excess_volume_A": 0.5, "roomiest_hole_radius_A": 2.11, "roomiest_hole_radius_in_the_bulk_A": 1.6, "repeat_in_coincidence_cells": 1, "found_by": "A search of 5,180 trials on interatomic potentials, ranked by the learned PET-MAD, varied the grains' slide, the boundary's number of atoms and its repeat, at the crystal's composition. r²SCAN relaxed the lowest candidates, and this is the lowest of those that ended soundly, or the simplest that ties with it. Another form lies within 3% of its energy."}, "in_the_perfect_crystal": [{"form": "interstitial", "r²SCAN": {"nearest_site_of_the_clean_cell_A": 1.5, "guest_to_neighbours_A": {"Al": [1.78, 1.78], "Ni": [2.1, 2.11, 2.59, 2.6]}, "guest_Voronoi_volume_A3": 9.3, "largest_move_of_the_host_A": 0.37}}], "at_the_boundary": [{"form": "interstitial, 0.2 Å from the plane", "such_places_per_nm2": 8.13, "r²SCAN": {"nearest_site_of_the_clean_cell_A": 1.63, "guest_to_neighbours_A": {"Al": [1.82, 1.9], "Ni": [2.35, 2.72]}, "guest_Voronoi_volume_A3": 11.7, "largest_move_of_the_host_A": 0.4, "guest_Bader_charge_e": -1.03, "segregation_energy_eV": -2.27}}, {"form": "interstitial, 0.7 Å from the plane", "such_places_per_nm2": 4.06, "r²SCAN": {"nearest_site_of_the_clean_cell_A": 1.84, "guest_to_neighbours_A": {"Al": [1.88, 1.94, 2.23], "Ni": [2.57, 2.89, 2.96, 2.97, 3.05, 3.11]}, "guest_Voronoi_volume_A3": 11.0, "largest_move_of_the_host_A": 0.33, "guest_Bader_charge_e": -1.06, "segregation_energy_eV": -2.18}}, {"form": "interstitial, 1.6 Å from the plane", "such_places_per_nm2": 4.06, "r²SCAN": {"nearest_site_of_the_clean_cell_A": 1.73, "guest_to_neighbours_A": {"Al": [1.9, 1.95, 1.97], "Ni": [2.54, 2.55, 2.79, 2.8, 2.96, 3.15]}, "guest_Voronoi_volume_A3": 10.1, "largest_move_of_the_host_A": 0.19, "segregation_energy_eV": -1.49}}, {"form": "interstitial, 3.6 Å from the plane", "such_places_per_nm2": 4.06, "r²SCAN": {"nearest_site_of_the_clean_cell_A": 1.34, "guest_to_neighbours_A": {"Al": [1.79, 1.83], "Ni": [2.19, 2.3, 2.31]}, "guest_Voronoi_volume_A3": 10.2, "largest_move_of_the_host_A": 0.54, "guest_Bader_charge_e": -1.01, "segregation_energy_eV": -1.12}}, {"form": "interstitial, 4.0 Å from the plane", "such_places_per_nm2": 8.13, "r²SCAN": {"nearest_site_of_the_clean_cell_A": 1.47, "guest_to_neighbours_A": {"Al": [1.86, 1.87], "Ni": [2.12, 2.3, 2.32, 2.45]}, "guest_Voronoi_volume_A3": 9.7, "largest_move_of_the_host_A": 0.45, "guest_Bader_charge_e": -1.0, "segregation_energy_eV": -0.56}}], "lowest_form": {"segregation_energy_eV": {"r²SCAN": -2.27, "PBEsol": -2.24, "RPBE": -2.11}, "agreement": "The methods agree on the sign. In r²SCAN, PBEsol and RPBE the boundary binds the guest. They span 0.16 eV, or 7% of the largest."}, "cohesion": {"method": "The cell is parted at a weak cut, though not the weakest, by 13 Å of vacuum, with a dipole correction, and relaxed. The change in the work of separation is the guest's energy on the faces less that in its lowest form at the boundary (Rice and Wang's measure), so a positive one strengthens it and a negative one embrittles it. This is ideal brittle parting, with no plasticity, and it matters only as far as the guest gathers there. r²SCAN relaxed 3 of the potential's forms on the faces.", "lab_check": "Too few measurements could be compared to pass or fail our changes to cohesion in conducting compounds. r²SCAN had the right sign for 0 of 2 guests that mechanical tests find to strengthen NiAl's boundaries, or for 2 of 2 with the guest left where the cut finds it. No other compound was checked.", "with_the_guest_in_its_lowest_form_on_or_just_under_either_face": {"form": "added, 1.8 Å beyond the outermost plane of a face that ends in Al", "r²SCAN": {"guest_to_neighbours_A": {"Al": [1.66]}, "largest_move_of_the_host_A": 0.15, "guest_Bader_charge_e": -0.9, "change_in_work_function_eV": 0.68, "segregation_energy_eV": -4.7}, "change_in_work_of_separation_eV_per_guest": {"r²SCAN": -2.43, "PBEsol": -2.31, "RPBE": -2.48}, "at_this_coverage": {"r²SCAN": {"J_m2": -0.53, "percent_of_the_clean_work": -13.0}}, "agreement": "The methods agree on the sign. In r²SCAN, PBEsol and RPBE it lowers the work of this parting, which may not be the easiest. They span 0.17 eV, or 7% of the largest."}, "with_the_guest_left_where_that_cut_finds_it": {"form": "added, 0.8 Å beyond the outermost plane of a face that ends in Ni", "r²SCAN": {"guest_to_neighbours_A": {"Al": [1.75], "Ni": [2.07]}, "largest_move_of_the_host_A": 0.11, "guest_Bader_charge_e": -0.87, "change_in_work_function_eV": 0.11, "segregation_energy_eV": -4.12}, "change_in_work_of_separation_eV_per_guest": {"r²SCAN": -1.85, "PBEsol": -1.73, "RPBE": -1.78}, "at_this_coverage": {"r²SCAN": {"J_m2": -0.4, "percent_of_the_clean_work": -9.9}}, "agreement": "The methods agree on the sign. In r²SCAN, PBEsol and RPBE it lowers the work of this parting, which isn't the easiest. They span 0.12 eV, or 6% of the largest."}}, "structure": {"about": "The lowest form at the boundary, relaxed in r²SCAN, in Å, from the guest outwards. The boundary is normal to z.", "cell": [[6.075, 6.075, 0.0], [-6.075, 6.075, 0.0], [0.0, 0.0, 27.729]], "atoms": "F 0.00 0.00 0.00; Al 0.61 1.60 -0.60; Al -1.82 -0.50 0.15; Ni 0.46 -0.74 -2.18; Ni -1.73 1.75 1.16; Al 0.45 -2.66 -0.53; Al 0.42 -1.83 2.06; Al 2.75 -0.51 0.09; Al 0.43 1.04 2.61; Al -1.59 0.48 -2.54; Ni -1.62 -0.42 2.56; Ni -1.59 -2.20 -1.63; Ni 2.50 1.67 1.05; Ni -1.58 -2.72 1.10; Ni 0.43 3.28 1.13; Ni 0.44 1.77 -3.01; Ni 2.45 -0.43 2.50; Al 2.49 0.46 -2.47; Ni 2.49 -2.18 -1.63; Ni 2.41 -2.68 1.06; Al -1.54 3.40 -0.48; Al -3.61 1.53 -0.53; Ni -3.58 -0.58 -1.76; Ni 0.48 3.89 -1.65; Al 2.49 3.48 -0.45; Al 0.45 -2.87 -3.29; Ni -1.59 2.17 3.50; Ni 0.43 -1.05 4.31; Al 0.45 -0.18 -4.45; Ni -1.56 -1.56 -3.96; Ni 0.44 -4.39 1.05; Al -3.63 -1.83 2.08; Al -3.65 1.03 2.55; Ni 2.47 2.18 3.43; Al 4.52 1.54 -0.54; Al -1.60 -2.50 3.79; Al -1.58 3.26 -3.24; Ni 4.54 -0.60 -1.78; Ni 2.46 -1.56 -3.97; Al -1.59 4.23 2.06; Ni -3.61 1.80 -3.03; Al -1.60 0.24 4.85; Al 2.45 -2.50 3.77; Al 2.48 3.26 -3.22; Ni 0.42 -3.90 3.44; Al 0.43 3.58 3.80; Al 4.49 1.02 2.51; Ni -1.59 1.24 -4.84; Al 2.45 0.24 4.81; Ni -1.57 -4.30 -3.03; Ni 0.43 1.60 5.23; Ni 2.49 1.22 -4.82; Al 0.43 5.55 0.09; Al -3.60 -0.21 -4.33; Ni -3.62 -1.05 4.33; Al 0.45 2.53 -5.34; Ni 0.44 4.51 -3.97; Al 0.47 -5.60 -2.47; Ni 0.42 5.62 2.51; Ni 0.44 -2.20 -5.80; Al 4.50 -0.21 -4.33; Ni 4.48 -1.06 4.31; Al -1.58 -0.83 -6.29; Al 0.43 -3.12 5.73; Ni -3.63 1.60 5.22; Al -1.57 -3.54 -5.33; Ni -1.60 -1.79 6.20; Al -1.59 2.96 5.76; Al 0.43 -0.43 6.69; Ni 0.44 0.51 -6.77; Al 2.47 -0.83 -6.29; Al 2.46 -3.54 -5.34; Ni 0.45 -4.88 -4.82; Ni 2.45 -1.78 6.18; Al 2.46 2.95 5.73; Ni 4.48 1.59 5.21; Ni -3.59 -2.19 -5.74; Ni -1.59 3.88 -5.76; Al -5.65 0.24 4.82; Ni -1.59 0.93 7.20; Ni 0.44 4.30 6.20; Al -1.58 1.86 -7.22; Al -3.62 -0.42 6.70; Ni 2.46 0.93 7.17; Ni -3.61 0.50 -6.71; Al 2.47 1.86 -7.20; Al 0.43 2.26 7.62; Al 4.48 -0.43 6.69; Ni 4.50 0.50 -6.71; Al 0.45 5.23 -6.28; Al 0.44 -1.53 -8.18; Ni 0.45 3.21 -7.71; Al 0.44 -4.23 -7.21; Ni -1.58 -2.87 -7.71; Ni 0.43 -2.46 8.13; Ni 2.47 -2.86 -7.71; Al -1.59 -3.82 7.61; Al -3.62 2.27 7.62; Al -1.59 -1.11 8.57; Ni -1.58 -0.16 -8.69; Ni 0.43 -5.15 7.17; Al 2.46 -1.10 8.56; Ni 2.47 -0.16 -8.68; Al -3.60 -1.53 -8.16; Ni -1.59 3.63 8.14; Ni 0.43 0.21 9.08; Al 0.44 1.20 -9.10; Ni -3.62 -2.45 8.14; Al 4.49 -1.53 -8.16; Ni -3.61 0.22 9.08; Al -1.59 1.63 9.56; Al -3.61 1.19 -9.08; Al 0.44 4.97 8.57; Al 2.46 1.63 9.55; Ni -1.59 2.48 -9.59; Ni 4.48 0.21 9.07; Al 4.49 1.19 -9.08; Ni 2.47 2.48 -9.58; Ni 0.44 -3.60 -9.59; Ni -5.63 -0.17 -8.68; Ni 0.44 2.98 9.93; Al -1.58 -2.14 -10.11; Ni 0.44 -0.74 -10.46; Ni -1.59 -3.10 9.93; Al 0.44 -4.45 9.55; Al 2.47 -2.14 -10.11; Ni 2.46 -3.09 9.93; Al 0.43 -1.83 10.65; Al 0.44 3.93 -10.11; Ni -1.59 -0.36 10.87; Ni -3.60 -0.74 -10.45; Ni 2.46 -0.36 10.86; Al -3.61 -1.83 10.65; Ni 4.49 -0.74 -10.45; Al 0.44 0.94 11.42; Al -1.58 0.41 -11.37; Ni 0.44 1.88 -11.38; Al -1.59 4.25 10.65; Al 2.47 0.41 -11.37; Al -3.61 0.95 11.41; Ni -3.61 1.88 -11.37; Al 0.44 -2.82 -11.83; Ni -1.58 -4.20 -11.37; Ni -5.64 -0.36 10.86; Al 4.49 0.94 11.41; Ni -1.58 2.04 12.06; Al -1.58 3.26 -11.83; Ni 2.47 2.04 12.06; Al 2.47 3.26 -11.83; Ni -1.58 -2.43 12.23; Al -5.63 0.41 -11.36; Ni 2.47 -2.43 12.23; Ni 0.44 -4.03 12.06; Ni 0.44 3.65 12.23; Ni 0.44 -0.22 -12.82; Ni -1.58 -1.88 -12.76; Ni 2.47 -1.88 -12.76; Ni -3.61 -0.22 -12.82; Al -1.58 -0.05 13.34; Ni 0.44 4.20 -12.76; Al 0.44 -2.00 13.39; Al 2.47 -0.05 13.34; Ni 4.49 -0.22 -12.82; Al 0.44 1.97 -13.80; Al -3.61 -2.00 13.39; Al -1.58 4.08 13.39; Al -3.61 1.97 -13.80; Al -1.58 -4.11 -13.80; Al -5.63 -0.05 13.34"}, "run_times": ["relaxations with the learned potential PET-MAD, which propose the guest's sites, 4 runs (128 to 168 atoms): 148 to 282 s each on 16 vCPUs (AMD EPYC, Intel Xeon).", "r²SCAN relaxation, 6 runs (128 to 129 atoms): 193 to 303 s each on 8 vCPUs (AMD EPYC).", "r²SCAN single point, with a search for lower electronic states, in the DFT code (128 atoms): 37 s on one H100.", "r²SCAN single point, with a search for lower electronic states, in the DFT code (129 atoms): 38 s on one H200.", "PBEsol stresses of the perfect crystal, for its lattice, in the DFT code (2 atoms): 5 s on 16 vCPUs (AMD EPYC).", "PBEsol single point, with a search for lower electronic states, in the DFT code, 2 runs (128 to 129 atoms): 22 to 26 s each on one H200.", "RPBE stresses of the perfect crystal, for its lattice, in the DFT code (2 atoms): 7 s on 16 vCPUs (AMD EPYC).", "RPBE single point, with a search for lower electronic states, in the DFT code, 2 runs (128 to 129 atoms): 22 to 24 s each on one H100.", "r²SCAN relaxation, 15 runs (168 to 169 atoms): 103 to 627 s each on 16 vCPUs (AMD EPYC, Intel Xeon).", "r²SCAN single point, with a search for lower electronic states, in the DFT code, 6 runs (168 to 169 atoms): 672 to 1,692 s each on 16 vCPUs (AMD EPYC, Intel Xeon).", "PBEsol single point, with a search for lower electronic states, in the DFT code, 2 runs (168 to 169 atoms): 890 to 1,320 s each on 16 vCPUs (Intel Xeon).", "RPBE single point, with a search for lower electronic states, in the DFT code, 2 runs (168 to 169 atoms): 619 to 1,333 s each on 16 vCPUs (Intel Xeon).", "r²SCAN single point, with a search for lower electronic states, in the DFT code, in which at least one calculation stopped for want of memory, 3 runs: 117 to 171 s each on 16 vCPUs (AMD EPYC, Intel Xeon).", "r²SCAN single point, with a search for lower electronic states, in the DFT code, 3 runs (168 to 169 atoms): 780 to 1,580 s each on 32 vCPUs (AMD EPYC 9755, Intel Xeon).", "PBEsol single point, with a search for lower electronic states, in the DFT code, in which at least one calculation stopped for want of memory, 3 runs: 106 to 338 s each on 16 vCPUs (Intel Xeon).", "PBEsol single point, with a search for lower electronic states, in the DFT code, 3 runs (168 to 169 atoms): 307 to 428 s each on 32 vCPUs (AMD EPYC, Intel Xeon).", "RPBE single point, with a search for lower electronic states, in the DFT code, in which at least one calculation stopped for want of memory, 3 runs: 109 to 312 s each on 16 vCPUs (Intel Xeon).", "RPBE single point, with a search for lower electronic states, in the DFT code, 3 runs (168 to 169 atoms): 356 to 1,163 s each on 32 vCPUs (Intel Xeon)."]}